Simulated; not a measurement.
{"formula": "ZrTa2W", "space_group": "P4/mmm", "property": "plasma frequency and Fermi velocity", "method": {"name": "r²SCAN", "program": "The DFT code and BoltzTraP2 26.3.1", "known_error": "In our tests on 28 metals, its plasma frequencies missed the measured ones by 13% in the median and were mostly too high, most of all in the magnets Fe and FeSn, at 1.7 and 2.6 times the measured."}, "notes": ["BoltzTraP2 interpolated the bands from 252 irreducible k-points. The sums over the Fermi surface are at 300 K, without spin–orbit coupling. The plasma frequency is Drude's, unscreened. All electrons are taken to have one mean free path λ, which isn't calculated. Correlations that make electrons heavier are left out."], "structure": {"cell": {"a": 3.261, "c": 7.005}, "sites": [["Zr", "1a", 0, 0, 0], ["Ta", "2h", 0.5, 0.5, 0.2794], ["W", "1b", 0, 0, 0.5]], "relaxed_in": "r²SCAN", "starting_structure": "a calculated one from the Alexandria database"}, "values": {"plasma_frequency_eV": 5.92, "rms_fermi_velocity_1e5_m_per_s": 4.22, "resistivity_times_mean_free_path_1e-16_ohm_m2": 6.62, "lowest_plasma_frequency_eV": 4.85, "highest_plasma_frequency_eV": 6.39, "resistivity_times_mean_free_path_along_best_axis_1e-16_ohm_m2": 5.5, "resistivity_times_mean_free_path_along_worst_axis_1e-16_ohm_m2": 11.2}, "ground_state": {"method": "r²SCAN", "program": "dft", "energy_above_hull_meV_per_atom": 120, "magnetic_order": "none"}, "notes_on_the_results": {"notes": ["The plasma frequency is 6.39 eV in the ab plane and 4.85 along c, with a root mean square of 5.92. On their own k-mesh, these sums have 1.40 states per eV and atom at the Fermi level.", "The resistivity times λ is 5.50 × 10⁻¹⁶ Ω m² in the ab plane and 11.2 along c, with a harmonic mean of 6.62."]}, "run_times": {"this_property": ["r²SCAN single point with band energies, 3 runs (4 atoms, 576 k-points): from 10 s (bands at 105 k-points) to 15 s (bands at 320 k-points) on 4 vCPUs (AMD EPYC), summing to 36 s.", "BoltzTraP2, band interpolation and Boltzmann transport, 2 runs (4 atoms, 6 bands): 8 s (252 irreducible k-points) and 11 s (105 irreducible k-points) on 4 vCPUs (Intel Xeon).", "Together these used 3.7 vCPU-minutes."]}}